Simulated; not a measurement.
{"step": "Si2H6* → 2 SiH3*", "covered_by": "CH3O*, 12 in the cell, or 7.9 a nm²", "face": "TaSi₂(10-12)", "about": "Part of a network of reactions for the thermal atomic layer deposition of TaSi2 on itself. The slab was cut from the crystal at rev-vdW-DF2's lattice (a = 4.800, c = 6.586 Å), and is 7.6 Å thick, with its lowest 52% of atoms held and Si outermost. In rev-vdW-DF2 it had the lowest surface energy of 24 endings of 6 low-index faces that aren't polar, each in its smallest cell, at chemical potentials midway between those of the film's equilibria with its two neighbouring solids. In rev-vdW-DF2's tests of this slab with Cl, CO and an adatom, a finer k-mesh than the energies' moved an energy of adsorption by up to 0.009 eV (0.6%), a wider cell (where the site was the same) by 0.01 eV (0.7%), and more held layers by 0.06 eV (3.8%), where the percentages are of those energies' mean size.", "method": "Plane-wave PAW DFT in our DFT code. rev-vdW-DF2 made the structures and vibrations, from starts that learned potentials proposed, and r²SCAN+rVV10, optB88-vdW and RPBE are single points on those structures. optB88-vdW is close kin to rev-vdW-DF2, so their agreement shows little. RPBE has no dispersion, so it binds large fragments too weakly, to the slab and to each other. A star marks what is adsorbed. Energies are electronic, with no zero-point energy unless they say so. PET-MAD ran with D3 dispersion. The slab is Ta27Si60, with its lowest 45 atoms held, in a cell of 1.53 nm² by 25 Å, with a dipole correction. Its k-mesh is 2×2 shifted for structures and 3×3 shifted for energies, which are extrapolated from a Gaussian smearing of 0.2 eV. Each energy had a search for lower electronic states. rev-vdW-DF2's also tested for a magnet, and the other methods have spin only where it found one. In a bond or a structure the slab's atoms are marked (s) and the layer's (l), and z is from the slab's highest atom under the layer alone. Atoms count as bonded within 1.22 times the sum of their covalent radii plus 0.1 Å, and hollows of different stacking aren't told apart. Wavenumbers are with the slab held still, so by the reduced mass the stretch of a bond to one of its atoms is too low, by up to about half where that atom is much the lighter. The layer is held still too, so the stretch of a heavy atom's bond to one of its light atoms can be several times too low. The layer's copies are spectators, and whatever the equation names is added to them. Every structure has that same count, which stay whole on the slab but are arranged anew, and its energy is taken against the layer alone, as its own search arranged it, which needn't be the lowest way. What is added can squeeze the spectators into the rest of a small cell, which can cost more than on a wide face at this coverage. Only a metal atom that is added, bare or in a complex, may bond to spectators, and not if one of its ligands is their like. Any other bond to one counts as another species, and so as another step. Whether such a layer would form, or last at a process's temperature, isn't tested here. Each reactant and product is at its lowest found, in a cell of its own with the whole layer. But Si2H6* was sought by landing the free molecule, so a lower form may lie behind a barrier. A path may pass through such a form, and the values still count from the given one.", "the_layer_alone_in_rev-vdW-DF2": {"copies_by_their_bonds": {"O to 1 Si and 1 Ta": 7, "O to 1 Si": 5}, "it_rebuilds_the_face": "It moves atoms of the slab by up to about 1.5 Å."}, "search": "The learned potential PET-MAD began 36 scans and 80 guesses with the bonds half made, tried tops in 128 further arrangements of the spectators, and refined the lowest. DFT tried 1 of its lowest paths, and a lower one may exist. Moves between sites, of the spectators too, are taken to be faster than the step.", "known_errors": ["Against 15 barriers of small molecules on Ru, Rh, Ir and NiAl, derived from measurements (three are those of functionals that match molecular beams, one of them RPBE), the mean absolute error was 0.41 eV (46% of the mean size) in rev-vdW-DF2, 0.50 (55%) in r²SCAN+rVV10, 0.35 (39%) in optB88-vdW and 0.16 (18%) in RPBE. On average rev-vdW-DF2 put the 7 from the gas 0.56 eV (77%) too low, the 5 splittings on the surface 0.29 eV (31%) too low and the 3 recombinations 0.28 eV (22%) too high. In rev-vdW-DF2, 29 differences between them of over 0.2 eV (0.87 on average) were 58% off, and 86% had the right sign. So rev-vdW-DF2 missed our pass mark (0.2 eV and 25%, with differences under 50% off and 85% right in sign). RPBE met it. Trends between faces are barely tested. No measured case had a halogen, a precursor or a large ligand, or was on Mo or a silicide.", "That check is of clean faces. Among spectators only two values were checked, water's binding among O on Ru and CO's barrier to burning among O on Rh (with 0.44 of a layer, against the measured 0.5), and the mean absolute error was 0.18 eV (20% of the mean size) in rev-vdW-DF2, 0.33 (37%) in r²SCAN+rVV10, 0.18 (21%) in optB88-vdW and 0.27 (30%) in RPBE. These are too few for a pass.", "A lower arrangement may exist. A fragment that is no step's reactant has seldom had such a start.", "Of 161 random states and tops on covered faces, a search twice as long from another seed found one lower by over 0.1 eV for 29 (18%), by 1.12 eV at most, and only a higher one for 25. It found one for 1 of the 2 that had none.", "In 14 random cases with no spin in the narrower cells, VASP's r²SCAN+rVV10 gave the saddles' heights over their two ends within 0.008 eV of this program's on average (1.0% of their mean size), and 0.04 eV at worst."], "outcome": "The top is a saddle that was converged on DFT's forces, with a negative curvature along its mode. DFT relaxations from its two sides gave the structures before and after it. Those could stop at 0.05 eV/Å, so either may be a shelf and no true minimum.", "top_above_the_free_molecule_eV": {"covered": {"r²SCAN+rVV10": 0.13, "optB88-vdW": 0.88, "RPBE": 2.6, "signs": "agree"}}, "top_above_the_products_eV": {"covered": {"r²SCAN+rVV10": 0.96, "optB88-vdW": 1.8, "RPBE": 1.96}}, "rates": {"about": "By transition-state theory, at kT/h over the highest in free energy of the top and the two sides, with no tunnelling, diffusion or count of equivalent paths. Where two fragments meet, a constant is per site, and is to be multiplied by both coverages. The adsorbate's atoms vibrate harmonically on a rigid slab, with imaginary modes and those under 50 cm⁻¹ raised to that, which understates the entropy of what is loosely bound. They leave out the layer's own vibrations and the entropy of its arrangements. The reactants apart have no energy here, so no rise to them is counted.", "°C": [200, 300, 400], "backward": {"rev-vdW-DF2_zero_point_change_to_the_top_eV": -0.03, "rev-vdW-DF2_prefactor_over_the_top_at_300_°C_per_s": "1.6e+12", "log10_rate_constant_per_s": {"rev-vdW-DF2": [-3.4, -0.7, 1.2], "r²SCAN+rVV10": [2.2, 3.9, 5.2], "optB88-vdW": [-6.7, -3.4, -1.1], "RPBE": [-8.3, -4.8, -2.3], "range": [10.5, 8.7, 7.5], "range_without_RPBE": [8.9, 7.3, 6.3]}}}, "in_rev-vdW-DF2": {"apart": {"SiH3*": "Si to 1 Si"}, "along_the_path": {"before": {"eV_against_the_top_on_the_structures_mesh": -0.39, "parting_Si1–Si5_Å": 2.89, "bonded": "Si to 2 Si and 2 Ta; H to 1 Ta; Si to 1 Si and 1 Ta"}, "top": {"eV_against_the_top_on_the_structures_mesh": 0.0, "parting_Si1–Si5_Å": 3.49, "bonded": "Si to 2 Si and 2 Ta; H to 1 Ta; Si to 1 Si"}, "after": {"eV_against_the_top_on_the_structures_mesh": -0.56, "parting_Si1–Si5_Å": 4.59, "bonded": "Si to 1 Si and 2 Ta; H to 1 Ta; Si to 1 Si"}}, "at_the_top": {"bonds_to_the_slab_Å": {"Si1–Ta(s)": [2.58, 2.69], "Si1–Si(s)": [2.74, 2.9], "H3–Ta(s)": [1.87], "Si5–Si(s)": [2.44]}, "own_bonds_Å": {"Si1–H2": 1.52, "Si1–H3": 1.75, "Si1–H4": 1.51, "Si5–H7": 1.52, "Si5–H8": 1.48}, "bader_charge_e": -0.61, "bader_charges_e": {"Si1": 1.31, "H2": -0.66, "H3": -0.54, "H4": -0.65, "Si5": 1.87, "H6": -0.64, "H7": -0.65, "H8": -0.66}, "work_function_eV": {"the_layer_alone": 3.07, "with_it": 3.07}, "wavenumbers_cm-1": "74i 127 158 218 238 300 303 413 438 471 572 604 697 816 908 937 954 987 1576 1997 2005 2038 2158 2236", "to_the_nearest_spectators_Å": ["H3–H(l) 1.89", "H2–H(l) 1.94", "H4–H(l) 2.07"], "structure_Å": "Si1 0.00 0.00 0.20; H2 -1.33 -0.31 0.87; H3 -0.16 1.69 -0.23; H4 0.73 0.50 1.43; Si5 2.17 -2.47 1.39; H6 3.39 -1.76 1.87; H7 2.06 -3.75 2.18; H8 1.04 -1.65 1.89; Ta(s) -0.09 1.42 -2.08; Ta(s) 1.23 -1.39 -1.60; Si(s) -2.43 0.31 -1.36; Si(s) 2.29 0.85 -1.05; Si(s) 2.81 -3.26 -0.83; H(l) -1.09 3.23 0.35; H(l) -2.90 0.61 1.53; H(l) 2.61 1.12 2.03"}}, "notes": ["In rev-vdW-DF2 the reactant's state has a rearranged layer and slab, which by themselves lie 0.90 eV below those against which the top is taken. The path wasn't joined to it, so no energy or rate is taken from that state.", "On the clean face's lowest proposed path DFT found no saddle, as it only falls towards the products, so there is no top to compare."], "notes_on_the_results": {"doubts": ["SiH3*, with the layer, moves an atom of the slab by about 1.44 Å, so it doesn't simply lie on the face as that was cut.", "The top, with the layer, moves an atom of the slab by about 1.75 Å, so it doesn't simply lie on the face as that was cut."]}, "run_times": ["a search for a fragment's layers with the learned potential PET-MAD (197 atoms): 11,168 s on 16 vCPUs (AMD EPYC).", "anneals by molecular dynamics, and relaxations with a learned potential, and not DFT (147 atoms): 72 s on one shared H100.", "relaxations with a learned potential, and not DFT (147 atoms): 4 s on one shared H100.", "rev-vdW-DF2 relaxation of a slab in our DFT code, 5 runs (147 atoms): 308 to 552 s each on 16 vCPUs (AMD EPYC).", "rev-vdW-DF2 single point on a slab in our DFT code, with a search for lower electronic states, 3 runs (147 to 155 atoms): 45 to 1,029 s each on 16 vCPUs (AMD EPYC, Intel Xeon).", "a search for a fragment's poses with the learned potential PET-MAD (95 atoms): 487 s on 16 vCPUs (AMD EPYC).", "a search for a step's saddles with the learned potential PET-MAD, 2 runs (95 to 155 atoms): 981 to 4,910 s each on 16 vCPUs (AMD EPYC).", "a search for a fragment's poses among spectators with the learned potential PET-MAD (155 atoms): 3,860 s on 16 vCPUs (AMD EPYC).", "rev-vdW-DF2 search for a saddle and its ends in our DFT code, with the learned potential PET-MAD choosing the steps (155 atoms): 692 s on 16 vCPUs (AMD EPYC).", "r²SCAN+rVV10 single point on a slab in our DFT code, with a search for lower electronic states, 2 runs (147 to 155 atoms): 237 to 363 s each on 16 vCPUs (AMD EPYC).", "optB88-vdW single point on a slab in our DFT code, with a search for lower electronic states, 2 runs (147 to 155 atoms): 117 to 154 s each on 16 vCPUs (AMD EPYC, Intel Xeon).", "RPBE single point on a slab in our DFT code, with a search for lower electronic states, 2 runs (147 to 155 atoms): 52 to 90 s each on 16 vCPUs (AMD EPYC).", "rev-vdW-DF2 force constants of an adsorbate by finite differences in our DFT code, 2 runs (155 atoms): 867 to 910 s each on 16 vCPUs (Intel Xeon)."]}